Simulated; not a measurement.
{"formula": "RbPu2SbS8", "space_group": "Cm", "property": "magnetic ground state among collinear orders", "method": {"name": "r²SCAN+rVV10", "program": "dft", "known_error": "On compounds of Ce, Yb and the actinides in our tests, it told rightly whether a magnet has a net moment or is an antiferromagnet in 29 of 41, and gave moments to 30 of 43 that have no magnetic order."}, "notes": ["The moments are spins alone, and a site's is that within a sphere whose radius is about 0.4 of its atom's shortest bond.", "A label such as S1 counts that element's sites, in the structure's order.", "The values with spin–orbit coupling rest on a further run, with no atom moved and the spins started along c. All the others leave it out. A small change in an actinide's spin doesn't show that the coupling matters little.", "A partly filled 5f shell has several states in r²SCAN, and a calculation can end in one that is up to 0.1 eV per atom above the lowest, with another gap and another ranking of the magnetic orders.", "The moments on plutonium are the spins alone, without the orbital moment, which opposes the spin and is usually as large or larger. The real moments on plutonium, and their order, may be quite different, or they may vanish. With five 5f electrons plutonium's real moment is about 1 μB at most, and with six it is zero, so a larger spin here doesn't mean a larger real moment.", "r²SCAN puts the filled 5f levels of plutonium too high and the empty ones too low, so the real gap may be much wider than r²SCAN's."], "caution": "Some of these results are doubtful; see the notes after them.", "values": {"magnetic_order": "ferromagnetic", "kind_of_order_is_decided_in_this_method": false, "net_moment_μB_per_formula_unit": 8.0, "magnetisation_T": 0.31, "site_moments_μB": {"Pu": 4.04, "S1": -0.06, "S2": -0.06, "S3": -0.05, "S4": -0.06, "S5": -0.07}, "with_spin_orbit": {"sizes_of_spin_moments_μB": {"Pu": 3.83}, "net_spin_moment_μB_per_formula_unit": 7.72}, "without_it_on_the_same_k_points": {"sizes_of_spin_moments_μB": {"Pu": 4.04}, "net_spin_moment_μB_per_formula_unit": 8.0}, "list_of_orders": [{"order": "parallel spins", "energy_meV_per_magnetic_atom": 0}, {"order": "spins opposed in none of the Pu–Pu pairs at 3.97 Å, none at 5.55 Å, none at 5.60 Å and all at 7.12 Å", "energy_meV_per_magnetic_atom": 0.2}, {"order": "spins opposed in none of the Pu–Pu pairs at 3.97 Å, half at 5.55 Å, half at 5.60 Å and none at 7.12 Å", "energy_meV_per_magnetic_atom": 4.6}, {"order": "spins opposed in none of the Pu–Pu pairs at 3.97 Å, all at 5.55 Å, all at 5.60 Å and all at 7.12 Å", "energy_meV_per_magnetic_atom": 8.7}]}, "structure": {"cell": {"a": 7.946, "b": 11.151, "c": 7.124, "beta": 106.4}, "sites": [["Rb", "2a", 0, 0, 0], ["Pu", "4b", 0.1292, 0.2489, 0.533], ["Sb", "2a", 0.4553, 0, 0.8377], ["S", "2a", 0.1584, 0, 0.6098], ["S", "2a", 0.6412, 0, 0.6177], ["S", "4b", 0.3096, 0.3519, 0.2931], ["S", "4b", 0.3224, 0.1679, 0.2836], ["S", "4b", 0.446, 0.2378, 0.8013]], "relaxed_in": "r²SCAN+rVV10", "starting_structure": "a guess, made by putting other elements into another crystal's structure, and relaxing or resizing it with learned potentials"}, "ground_state": {"method": "r²SCAN+rVV10", "program": "dft", "energy_above_hull_meV_per_atom": 0}, "notes_on_the_results": {"notes": ["By their coarse meshes of k-points, the list's energies can be several meV off.", "The magnetic order is undecided, since the lowest states are too close to rank with confidence. One of them has opposed spins and no net moment, and the values are for another. The pairs that S bridges at over 140° are Pu–S–Pu at 5.55 Å (158°) and 5.60 Å (156°).", "This is the lowest state found from ten collinear starts. The list's distances and energies, per Pu, are from rougher runs with fewer k-points, on the structure relaxed from parallel spins. With the full k-points, and relaxed only where that promised a gain, the best other state lies 0.2 meV per Pu higher. The list leaves out further states, from +8.9 up."]}}